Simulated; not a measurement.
{"formula": "Ba2MgIn3", "space_group": "Fmmm", "property": "Bader charges", "method": {"name": "r²SCAN, with Bader's analysis of the density", "program": "our DFT code", "known_error": "In our tests on over 100 crystals, our DFT code's and VASP's mean charges of an element differed by 0.01 e in the median, and by about 0.3 e at most, in perchlorates, where our DFT code's match a calculation with all the electrons."}, "notes": ["Sites are numbered by element in the order of the structure's list, and are given only where an element's atoms differ by 0.05 e or more.", "A Bader charge is not an oxidation state: in a salt it's usually smaller, and in an alloy it also counts how the atoms share the space.", "Our own script averages the atoms' charges, and gives any maximum of the density on a bond between two like atoms of a non-metal or metalloid to those atoms.", "Electrons between the atoms, as in an electride, count as an atom's unless the density has a maximum there."], "caution": "The crystal's structure or ground state is in some doubt; see the notes after the results.", "values": {"mean_charges_e": {"Ba": 1.18, "Mg": 1.03, "In": -1.13}, "charges_of_unlike_sites_e": {"In1": -1.24, "In2": -1.07}, "mean_basin_volumes_Å3": {"Ba": 30.6, "Mg": 15.5, "In": 43.1}}, "structure": {"cell": {"a": 8.83, "b": 10.383, "c": 17.974}, "sites": [["Ba", "8f", 0.25, 0.25, 0.25], ["Ba", "8g", 0.2445, 0, 0], ["Mg", "8i", 0, 0, 0.1682], ["In", "8i", 0, 0, 0.3338], ["In", "16m", 0, 0.2465, 0.4163]], "relaxed_in": "r²SCAN", "starting_structure": "a calculated one from the Alexandria database"}, "ground_state": {"method": "r²SCAN", "program": "our DFT code", "energy_above_hull_meV_per_atom": 58, "magnetic_order": "none"}, "notes_on_the_results": {"notes": ["The remaining notes are on the crystal's structure and ground state.", "Another structure of this formula, one from Alexandria in space group Cm, lies 53 meV per atom below the crystal."]}, "run_times": {"this_property": ["Our DFT code, r²SCAN single point with Bader charges (12 atoms, 243 k-points): 22 s on 16 vCPUs (Intel Xeon)."]}}